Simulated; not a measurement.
{"formula": "Zr3AuP", "space_group": "Cmcm", "property": "Bader charges", "method": {"name": "r²SCAN, with Bader's analysis of the density", "program": "our DFT code", "known_error": "In our tests on over 100 crystals, our DFT code's and VASP's mean charges of an element differed by 0.01 e in the median, and by about 0.3 e at most, in perchlorates, where our DFT code's match a calculation with all the electrons."}, "notes": ["Sites are numbered by element in the order of the structure's list, and are given only where an element's atoms differ by 0.05 e or more.", "A Bader charge is not an oxidation state: in a salt it's usually smaller, and in an alloy it also counts how the atoms share the space.", "Our own script averages the atoms' charges, and gives any maximum of the density on a bond between two like atoms of a non-metal or metalloid to those atoms.", "Electrons between the atoms, as in an electride, count as an atom's unless the density has a maximum there.", "The values leave out spin–orbit coupling."], "values": {"mean_charges_e": {"Zr": 1.42, "Au": -2.16, "P": -2.1}, "charges_of_unlike_sites_e": {"Zr1": 1.46, "Zr2": 1.4}, "mean_basin_volumes_Å3": {"Zr": 16.5, "Au": 30.2, "P": 23.4}}, "structure": {"cell": {"a": 3.688, "b": 11.586, "c": 9.654}, "sites": [["Zr", "4c", 0, 0.0631, 0.25], ["Zr", "8f", 0, 0.3576, 0.0616], ["Au", "4c", 0, 0.7497, 0.25], ["P", "4a", 0, 0, 0]], "relaxed_in": "r²SCAN", "starting_structure": "a calculated one from the Open Quantum Materials Database"}, "ground_state": {"method": "r²SCAN", "program": "our DFT code", "energy_above_hull_meV_per_atom": 57, "magnetic_order": "none"}, "run_times": {"this_property": ["Our DFT code, r²SCAN single point with Bader charges (10 atoms, 432 k-points): 86 s on 4 vCPUs (Intel Xeon)."]}}